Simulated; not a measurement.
{"material": "amorphous Hf₃₇Al₂₈Y₂₆La₉ oxide", "family": "amorphous high-κ oxides", "design": {"base": "Hf", "second": "Y", "second_percent": 26, "third": "Al", "third_percent": 28, "fourth": "La", "fourth_percent": 9, "nitrogen": 0}, "nominal_atomic_percent": {"Al": 10.43, "Hf": 13.78, "La": 3.35, "O": 62.76, "Y": 9.68}, "method": "One cell of this glass, which learned potentials quenched from the melt and DFT then relaxed. One cell's values scatter about the glass's. Springs kept the hot anions from pairing. So fast a quench leaves more disorder than a real glass has, and the composition may really crystallise or unmix. VASP then calculated the cells in r²SCAN+rVV10 at one k-point, without spin. A cell counts as relaxed if no force is over 0.15 eV/Å. A learned potential proposes how the ions follow a strain or a field, and directions in which it slides are pinned. That can leave one cell's modulus a fifth too high. The moduli are Voigt's averages, an upper bound. Neighbours are counted within 1.32 times the cation's usual distance to its three nearest anions, and their means are over the cations. The mean bond length averages each kind of bond's median. The formation energy is from the elements' crystals and molecules, whose runs had their own cutoff and k-meshes, with no correction. The electrons' responses are plain r²SCAN's. The spectrum is of independent electrons on a finer mesh, with the empty bands raised by HSE06's shift. Tauc's line is fitted where α is 30,000 to 200,000 per cm, and no gap is given where it ends well below the cells' lowest transitions. The index is at 633 nm, from ε∞ in a finite field, with that spectrum's dispersion.", "check_against_measurements": {"summary": "Against measurements on dense films and bulk glasses of oxides and oxynitrides, this method's mean error, and its root-mean-square error in a change, were: density 1% low and 5% (45 cases); Young's modulus 18% low and 21% (29 cases); index 1% high and 3% (34 cases); dielectric constant κ 3% low and 37% (76 cases); Tauc gap 13% low and 23% (31 cases, and 1 with no value). Over amorphous materials of all sorts, they were 1% high and 2% for 50 bond lengths, and 1% high and 13% for 53 coordination numbers. No formation energy or thermal conductivity was compared.", "properties": {"density": {"bar": "met", "least_change_taken_as_resolved": "12%"}, "Young's modulus": {"bar": "missed, with an error in a change of 21% (23% among films), against a bar of 11% and 64% for predicting no change", "least_change_taken_as_resolved": "26%"}, "refractive index": {"bar": "missed, with an error in a change of 4.1% among films, against a bar of 3.5% and 19% for predicting no change", "least_change_taken_as_resolved": "7%"}, "dielectric constant κ": {"bar": "missed, with an error in a change of 37% (45% among films), against a bar of 15% and 90% for predicting no change", "least_change_taken_as_resolved": "57%"}, "Tauc gap": {"bar": "missed, with an error in a change of 23%, against a bar of 9% and 39% for predicting no change", "least_change_taken_as_resolved": "26%"}, "mean bond length": {"bar": "missed, with an error in a change of 2.7% among films, against a bar of 2% and 22% for predicting no change", "least_change_taken_as_resolved": "4%"}, "mean coordination number": {"bar": "missed, with an error in a change of 13% (15% among films), against a bar of 10% and 69% for predicting no change", "least_change_taken_as_resolved": "17%"}}}, "atoms_in_the_cell": {"Al": 10, "Hf": 14, "La": 4, "O": 64, "Y": 10}, "density_g_per_cm3": 6.744, "youngs_modulus_gpa": 146.953, "mean_coordination": 6.026, "mean_bond_length_angstrom": 2.148, "formation_energy_ev_per_atom": -3.668, "static_dielectric_constant": 17.712, "refractive_index": 1.987, "tauc_gap_ev": 5.597, "bulk_modulus_gpa": 116.537, "shear_modulus_gpa": 56.966, "electronic_dielectric_constant": 3.846, "hse06_gap_between_levels_at_gamma_ev": 5.498, "failures": [], "structure_from_the_learned_potential": {"cubic_cell_side_angstrom": 10.899, "positions_angstrom": {"Al": [[9.166, 2.044, 3.438], [4.144, 5.03, 2.632], [10.035, 1.45, 9.542], [10.458, 7.689, 1.859], [7.696, 6.359, 2.357], [6.675, 3.175, 2.296], [9.208, 8.185, 7.436], [10.286, 0.183, 6.3], [2.118, 5.505, 5.105], [0.263, 7.923, 5.042]], "Hf": [[5.611, 5.02, 10.502], [10.825, 0.001, 1.937], [5.248, 8.38, 2.605], [4.595, 9.599, 10.532], [6.258, 2.129, 9.629], [3.822, 4.765, 7.799], [7.251, 1.997, 5.762], [7.837, 10.531, 8.37], [3.786, 3.011, 5.038], [0.471, 6.002, 8.289], [2.669, 8.263, 7.283], [1.04, 3.564, 2.948], [5.333, 9.602, 5.61], [9.535, 5.081, 5.107]], "La": [[3.666, 0.871, 2.006], [6.069, 6.001, 5.313], [3.064, 0.637, 8.242], [7.501, 0.199, 1.116]], "O": [[9.237, 1.305, 5.272], [1.177, 1.768, 8.941], [2.761, 10.402, 10.687], [7.313, 3.874, 9.912], [1.679, 10.374, 2.519], [9.344, 9.003, 9.014], [1.524, 9.764, 8.044], [9.68, 6.146, 9.392], [1.823, 4.751, 9.234], [5.053, 0.568, 9.75], [2.509, 5.146, 3.268], [8.109, 6.004, 4.019], [6.35, 9.599, 7.405], [9.223, 6.442, 1.404], [7.983, 4.063, 6.095], [10.765, 9.775, 5.117], [1.625, 3.689, 5.052], [5.397, 2.616, 5.971], [10.653, 7.477, 6.808], [9.843, 9.193, 0.997], [3.169, 1.377, 4.153], [0.042, 1.739, 2.918], [5.804, 5.279, 7.56], [7.004, 1.487, 7.812], [6.534, 8.39, 4.414], [6.941, 4.885, 1.584], [3.554, 10.162, 6.427], [3.044, 2.978, 7.138], [4.208, 9.606, 3.817], [7.374, 2.5, 3.794], [2.285, 2.645, 1.634], [8.184, 0.996, 9.995], [3.885, 5.03, 5.57], [6.707, 0.115, 5.09], [4.205, 7.962, 0.846], [10.823, 0.612, 0.04], [5.424, 10.2, 1.486], [9.942, 3.726, 3.831], [5.991, 2.178, 0.919], [8.842, 9.735, 6.637], [8.506, 2.564, 1.702], [7.903, 7.026, 7.166], [10.131, 8.061, 3.53], [4.041, 8.778, 8.822], [0.418, 6.079, 4.741], [1.021, 0.929, 6.181], [4.744, 3.479, 9.348], [1.0, 7.627, 0.89], [2.199, 6.044, 6.96], [1.603, 7.48, 9.105], [4.248, 6.114, 9.368], [4.964, 3.569, 3.229], [4.645, 7.706, 6.426], [1.99, 8.19, 5.324], [9.746, 0.765, 7.949], [5.03, 6.444, 3.178], [6.825, 9.365, 9.987], [10.088, 3.183, 9.817], [10.341, 4.668, 7.055], [6.896, 6.444, 9.928], [8.964, 0.152, 2.889], [0.32, 4.37, 1.272], [7.124, 7.942, 1.804], [4.055, 5.027, 0.893]], "Y": [[0.793, 9.359, 10.062], [2.654, 6.566, 0.029], [8.473, 9.605, 4.44], [8.118, 4.99, 8.146], [1.336, 3.128, 10.612], [5.854, 7.592, 8.297], [8.38, 7.845, 10.645], [2.061, 10.409, 4.745], [9.133, 4.284, 0.526], [0.804, 2.833, 7.008]]}}, "structure_relaxed_by_dft": {"cubic_cell_side_angstrom": 10.884, "positions_angstrom": {"Al": [[9.158, 2.052, 3.442], [4.143, 5.013, 2.619], [10.077, 1.458, 9.506], [10.429, 7.682, 1.864], [7.654, 6.352, 2.351], [6.673, 3.162, 2.282], [9.2, 8.174, 7.42], [10.275, 0.171, 6.29], [2.126, 5.515, 5.095], [0.269, 7.902, 5.033]], "Hf": [[5.591, 5.007, 10.48], [10.807, 0.007, 1.948], [5.227, 8.36, 2.597], [4.6, 9.598, 10.513], [6.263, 2.12, 9.606], [3.823, 4.737, 7.796], [7.25, 2.005, 5.759], [7.833, 10.512, 8.365], [3.787, 3.005, 5.035], [0.468, 5.989, 8.279], [2.679, 8.232, 7.276], [1.027, 3.59, 2.947], [5.333, 9.588, 5.6], [9.508, 5.092, 5.098]], "La": [[3.688, 0.893, 2.015], [6.071, 5.987, 5.33], [3.033, 0.629, 8.222], [7.519, 0.187, 1.108]], "O": [[9.253, 1.352, 5.284], [1.115, 1.759, 8.935], [2.768, 10.421, 10.654], [7.298, 3.866, 9.903], [1.68, 10.367, 2.514], [9.338, 8.988, 8.999], [1.507, 9.735, 8.024], [9.67, 6.137, 9.394], [1.832, 4.744, 9.209], [5.053, 0.562, 9.701], [2.516, 5.164, 3.263], [8.087, 6.005, 4.009], [6.347, 9.584, 7.393], [9.193, 6.436, 1.409], [7.968, 4.07, 6.078], [10.761, 9.757, 5.104], [1.637, 3.69, 5.035], [5.408, 2.66, 5.983], [10.635, 7.453, 6.784], [9.793, 9.194, 1.03], [3.19, 1.353, 4.173], [0.043, 1.752, 2.91], [5.811, 5.256, 7.583], [7.011, 1.487, 7.79], [6.514, 8.374, 4.411], [6.912, 4.872, 1.577], [3.552, 10.128, 6.431], [3.027, 2.951, 7.125], [4.194, 9.59, 3.815], [7.359, 2.51, 3.794], [2.276, 2.656, 1.647], [8.178, 1.0, 9.974], [3.882, 5.024, 5.572], [6.702, 0.124, 5.083], [4.179, 7.957, 0.845], [10.795, 0.608, 0.05], [5.426, 10.181, 1.485], [9.925, 3.739, 3.817], [5.976, 2.163, 0.915], [8.83, 9.72, 6.615], [8.493, 2.563, 1.702], [7.892, 7.016, 7.165], [10.108, 8.032, 3.539], [4.027, 8.75, 8.822], [0.422, 6.055, 4.726], [1.034, 0.91, 6.18], [4.724, 3.463, 9.336], [0.972, 7.643, 0.87], [2.191, 6.03, 6.949], [1.594, 7.469, 9.088], [4.234, 6.105, 9.349], [4.945, 3.542, 3.215], [4.642, 7.688, 6.426], [2.0, 8.149, 5.305], [9.726, 0.744, 7.936], [5.063, 6.411, 3.153], [6.815, 9.347, 9.972], [10.068, 3.196, 9.794], [10.317, 4.666, 7.041], [6.886, 6.432, 9.93], [8.948, 0.17, 2.915], [0.329, 4.396, 1.255], [7.107, 7.947, 1.807], [4.03, 5.012, 0.883]], "Y": [[0.791, 9.362, 10.051], [2.636, 6.56, 0.03], [8.457, 9.56, 4.422], [8.117, 4.971, 8.145], [1.349, 3.14, 10.601], [5.848, 7.58, 8.3], [8.376, 7.829, 10.629], [2.074, 10.377, 4.734], [9.118, 4.287, 0.519], [0.784, 2.823, 6.969]]}}, "run_times": ["melt and quench on the learned potential PET-MAD-S 1.6 (with VASP's single points, to correct its pressure), 6 runs (97 to 102 atoms): 7,009 to 11,904 s each on 4 vCPUs (AMD EPYC).", "r²SCAN+rVV10 relaxation in VASP, 6 runs (97 to 102 atoms): 347 to 1,379 s each on 16 vCPUs (AMD EPYC).", "r²SCAN response to a field in VASP, 4 runs (97 to 102 atoms): 1,007 to 2,580 s each on 16 vCPUs (AMD EPYC, Intel Xeon).", "r²SCAN+rVV10 force constants in VASP, 4 runs (97 to 102 atoms): 493 to 1,119 s each on 16 vCPUs (AMD EPYC, Intel Xeon).", "r²SCAN+rVV10 elastic constants in VASP, 6 runs (97 to 102 atoms): 893 to 2,672 s each on 16 vCPUs (AMD EPYC, Intel Xeon).", "HSE06 levels in VASP, 4 runs (97 to 102 atoms): 286 to 449 s each on 16 vCPUs (AMD EPYC).", "r²SCAN optical spectrum in VASP, 4 runs (97 to 102 atoms): 774 to 1,197 s each on 16 vCPUs (AMD EPYC, Intel Xeon)."]}